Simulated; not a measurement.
{"material": "amorphous SiO₂/largely crystalline HfO₂ with an oxide layer of 75% Zr and 25% Ti", "family": "dipole layers between amorphous silica and largely crystalline hafnia", "design": {"dopant": "Zr", "codopant": "Ti", "share": 25}, "added_cations_1e14_per_cm2": {"Ti": 1.81, "Zr": 5.44}, "method": "Learned potentials made this structure. NEP89 quenched the two films, and PET-MAD relaxed them, and then, with every mass set to 25 u, melted the middle of the stack at 5000 K, held it at 3200 K for 4.5 ps, cooled it to 1400 K in 9 ps and then to 100 K, and relaxed it. r²SCAN at 500 eV (PAW, Γ point, dipole correction) then relaxed it for up to 12 steps, towards 0.12 eV/Å. Atoms tagged 0 stayed where the potentials put them, and those tagged 2 moved as one body. The undoped stacks' and crystalline oxides' values were calculated beforehand in the DFT code, with the same PAW files. A threshold shift is the vacuum step of a blank, which is the same stack with a layer of HfO₂, less this stack's.", "check_against_measurements": "This method missed its check: for six elements, differences between mean shifts were 0.32 V off, where 0.25 was allowed and predicting no change gives 0.44. That supports a large change's direction, and not its size. The other quantities are unchecked. Measured with Ti alone, in other stacks: about +0.25 V for 1 nm of its oxide (Maeng et al., Applied Physics Letters 96, 082905, 2010). No measured shift was compared for Zr.", "limits": "There is no silicon channel, gate metal or fixed charge, and the layer was put at the interface by hand. The potentials have no explicit long-range electrostatics. PET-MAD's energies favour large dipoles more than r²SCAN's do, so it probably exaggerates differences between layers. The slab's free faces can set its gap. The melt's height is fixed by an assumed volume for each oxide, which the added thickness mostly repeats.", "note": "This is one small glass. Its step scatters from glass to glass by 0.6 to 1.2 V, depending on the layer, so only the mean of many is a prediction. A state's shares are as the DFT code divides it among the atoms, and another division would give other shares.", "zero_of_the_shifts": "The blank only adds HfO₂ to HfO₂, which should shift nothing, yet its vacuum step lies 0.26 ± 0.05 V from that of the stack with no layer, for an unknown cause. So the zero of these shifts is unsure by about that much, and those from the blank were mostly more negative than the measured ones. This layer's mean shift is negative from the blank and positive from the stack with no layer, so the calculation doesn't show which way it moves a threshold.", "threshold_shift_of_all_cells_V": {"mean": -0.047, "standard_error": 0.061, "cells": 127, "mean_from_the_stack_with_no_layer": 0.218}, "r2SCAN": {"vacuum_step_hafnia_less_silica_eV": -1.557, "slab_gap_eV": 3.603, "highest_filled_state_shares": {"Si": 0.0, "O": 0.95, "Hf": 0.04, "Zr": 0.01, "Ti": 0.0}, "lowest_empty_state_shares": {"Si": 0.01, "O": 0.21, "Hf": 0.03, "Zr": 0.03, "Ti": 0.73}, "threshold_shift_V": -0.535, "largest_force_left_eV_per_angstrom": 0.093, "dopants": {"Ti": {"effective_coordination_number": 4.47, "oxygen_bond_angstrom": 1.884, "share_of_its_oxygens_on_Si": 0.09, "share_of_its_oxygens_on_Hf": 0.73}, "Zr": {"effective_coordination_number": 5.07, "oxygen_bond_angstrom": 2.062, "share_of_its_oxygens_on_Si": 0.45, "share_of_its_oxygens_on_Hf": 0.52}}, "Si_O_Si_bridges": 41, "oxygens_on_one_Si": 14, "O_O_bonds": 0}, "structure_from_the_learned_potentials": {"cell_angstrom": [10.5, 10.5, 29.0], "elements": "Si O Si Si Si O O O O Si O O Si O O O O O Si O O Si O O Si Si O Si O Si O O O O Si O O Si O Si O O O Si Si O Si Si Si O Si O O O Si O O O O O O O O Si O O O O O Si O O O Hf Hf Hf Hf Hf Hf O Hf O Hf O O O O O Hf Hf O O O O Hf O O O Hf O O O O O Hf O O O O Hf Hf Hf Hf O O O O O O O O Hf O Hf O O O Hf O O O O Hf O O O O Hf O Hf O O Hf O O O O O O O O O O Zr Zr Ti O Zr Zr O O Ti O O O Zr O Zr", "tags": "111101100011101111100011001001100010010001111001001111000110010000110111121221211111212122211222211112121211212212112211112112211122112222221222111111111111111111111111", "positions_angstrom": [[8.324, 8.652, 12.142], [7.002, 1.87, 12.867], [4.863, 8.679, 10.103], [2.461, 7.614, 9.399], [8.864, 7.868, 6.315], [10.082, 2.342, 12.083], [1.688, 6.954, 10.646], [5.533, 2.681, 6.653], [7.373, 4.471, 6.013], [2.384, 2.802, 8.868], [8.493, 10.257, 12.294], [9.239, 3.984, 10.235], [5.771, 4.565, 13.812], [10.433, 10.126, 8.544], [3.392, 5.545, 12.069], [9.129, 1.414, 9.77], [8.181, 8.272, 10.56], [3.312, 1.689, 9.622], [7.532, 7.544, 9.259], [9.747, 3.645, 5.364], [7.304, 3.575, 8.457], [9.928, 2.061, 5.744], [6.775, 7.296, 15.394], [2.125, 10.292, 12.934], [4.35, 5.27, 8.773], [6.373, 3.944, 7.163], [3.293, 8.969, 9.696], [0.784, 9.171, 7.532], [3.167, 4.187, 8.654], [1.95, 6.275, 12.115], [0.888, 5.11, 12.44], [6.188, 0.344, 5.634], [8.029, 0.079, 7.479], [1.421, 7.861, 8.217], [10.032, 2.591, 10.46], [2.064, 2.247, 7.405], [4.922, 0.519, 7.987], [4.847, 6.026, 11.557], [10.311, 8.581, 6.394], [8.949, 4.845, 6.146], [3.718, 6.763, 8.852], [2.34, 2.385, 13.488], [4.461, 0.974, 12.622], [8.454, 4.609, 8.995], [4.797, 1.026, 9.594], [1.906, 10.106, 6.848], [2.13, 1.106, 6.272], [5.564, 2.084, 12.181], [5.07, 1.144, 6.486], [5.334, 5.141, 7.504], [6.331, 8.513, 14.456], [4.799, 7.633, 11.337], [5.618, 2.124, 10.535], [7.736, 5.958, 9.498], [7.746, 10.481, 5.874], [3.649, 1.097, 5.688], [9.071, 6.394, 5.64], [5.141, 5.171, 10.196], [5.917, 5.766, 12.725], [9.815, 1.931, 7.373], [0.899, 1.515, 5.273], [7.115, 9.979, 14.828], [9.45, 4.824, 7.702], [9.256, 0.728, 8.312], [8.181, 7.773, 7.8], [7.981, 8.925, 5.434], [6.939, 8.29, 12.952], [3.653, 2.137, 18.708], [8.751, 1.072, 5.156], [3.101, 0.949, 13.491], [6.001, 8.055, 9.11], [1.02, 2.826, 9.79], [2.697, 9.026, 18.653], [7.085, 9.113, 23.414], [0.177, 5.139, 19.672], [8.835, 6.529, 22.315], [5.333, 1.277, 22.313], [3.375, 5.33, 16.389], [5.333, 6.526, 22.316], [1.975, 0.762, 17.073], [7.145, 5.041, 19.619], [4.882, 5.051, 15.135], [8.603, 2.478, 18.42], [5.178, 6.165, 20.197], [1.832, 10.408, 23.784], [8.724, 9.015, 20.019], [0.088, 5.12, 21.836], [1.705, 0.883, 20.047], [0.084, 9.116, 23.415], [1.833, 6.527, 22.32], [0.08, 10.37, 21.831], [7.531, 4.002, 17.649], [8.899, 3.869, 19.855], [3.582, 10.365, 21.829], [0.084, 3.863, 23.417], [7.085, 2.39, 22.025], [1.831, 2.714, 23.84], [10.37, 3.646, 15.139], [8.793, 7.689, 18.471], [1.946, 6.492, 20.155], [2.824, 3.32, 16.643], [8.835, 7.964, 23.842], [3.48, 0.669, 15.07], [5.333, 10.406, 23.786], [6.823, 10.022, 19.752], [0.085, 7.646, 22.025], [10.348, 1.334, 18.215], [1.793, 3.745, 19.888], [8.832, 10.406, 23.79], [3.667, 7.297, 19.189], [8.835, 1.278, 22.315], [3.584, 9.113, 23.413], [0.141, 0.092, 16.471], [1.834, 7.967, 23.843], [3.768, 7.302, 17.063], [7.064, 1.2, 18.494], [7.086, 10.363, 21.829], [3.583, 7.639, 22.028], [5.372, 0.886, 20.305], [7.287, 9.209, 17.847], [1.582, 5.742, 15.763], [6.744, 0.333, 16.713], [0.083, 2.398, 22.022], [3.932, 4.135, 19.984], [9.11, 6.035, 15.883], [7.085, 7.64, 22.026], [8.831, 5.156, 23.786], [10.306, 10.353, 19.727], [10.148, 9.27, 17.898], [10.367, 6.362, 18.097], [5.334, 2.714, 23.839], [3.58, 5.113, 21.833], [1.637, 2.439, 18.341], [5.07, 8.902, 19.694], [7.081, 5.114, 21.831], [3.583, 2.39, 22.026], [5.332, 5.155, 23.789], [3.582, 3.862, 23.417], [8.835, 2.714, 23.842], [1.831, 1.279, 22.311], [5.774, 3.619, 19.836], [5.334, 7.965, 23.84], [7.084, 3.862, 23.414], [1.834, 5.157, 23.796], [1.957, 7.394, 13.254], [8.87, 6.388, 20.172], [3.646, 5.24, 18.376], [4.602, 0.008, 17.406], [5.295, 10.199, 10.393], [9.691, 8.107, 12.818], [7.183, 4.297, 14.525], [8.601, 1.131, 16.273], [1.414, 9.056, 15.64], [7.25, 5.516, 16.15], [0.699, 3.418, 13.375], [0.03, 5.073, 16.38], [7.198, 6.47, 18.131], [0.842, 8.968, 13.639], [8.37, 0.877, 13.843], [8.873, 1.128, 20.201], [5.615, 2.021, 16.164], [3.945, 1.752, 16.593], [5.036, 3.426, 12.939], [0.134, 3.842, 17.889], [4.778, 8.818, 14.878], [3.676, 0.108, 19.528], [10.24, 0.165, 14.475], [3.361, 9.191, 16.328]]}, "structure_after_r2SCAN": {"cell_angstrom": [10.5, 10.5, 29.0], "elements": "Si O Si Si Si O O O O Si O O Si O O O O O Si O O Si O O Si Si O Si O Si O O O O Si O O Si O Si O O O Si Si O Si Si Si O Si O O O Si O O O O O O O O Si O O O O O Si O O O Hf Hf Hf Hf Hf Hf O Hf O Hf O O O O O Hf Hf O O O O Hf O O O Hf O O O O O Hf O O O O Hf Hf Hf Hf O O O O O O O O Hf O Hf O O O Hf O O O O Hf O O O O Hf O Hf O O Hf O O O O O O O O O O Zr Zr Ti O Zr Zr O O Ti O O O Zr O Zr", "tags": "111101100011101111100011001001100010010001111001001111000110010000110111121221211111212122211222211112121211212212112211112112211122112222221222111111111111111111111111", "positions_angstrom": [[8.61, 8.698, 11.964], [7.34, 1.942, 12.538], [4.888, 8.711, 10.112], [2.489, 7.64, 9.377], [8.864, 7.868, 6.315], [10.145, 2.346, 12.072], [1.767, 6.979, 10.65], [5.533, 2.681, 6.653], [7.373, 4.471, 6.013], [2.384, 2.802, 8.868], [8.863, 10.294, 12.089], [9.248, 3.985, 10.233], [6.161, 4.624, 13.596], [10.433, 10.126, 8.544], [3.505, 5.522, 12.093], [9.137, 1.423, 9.766], [8.436, 8.309, 10.4], [3.341, 1.719, 9.641], [7.592, 7.541, 9.26], [9.747, 3.645, 5.364], [7.304, 3.575, 8.457], [9.928, 2.061, 5.744], [7.147, 7.424, 15.133], [2.467, 10.318, 12.615], [4.35, 5.27, 8.773], [6.373, 3.944, 7.163], [3.33, 8.993, 9.648], [0.784, 9.171, 7.532], [3.167, 4.187, 8.654], [2.079, 6.3, 12.104], [0.985, 5.16, 12.41], [6.188, 0.344, 5.634], [8.029, 0.079, 7.479], [1.421, 7.861, 8.217], [10.04, 2.597, 10.441], [2.064, 2.247, 7.405], [4.922, 0.519, 7.987], [4.921, 6.063, 11.519], [10.311, 8.581, 6.394], [8.949, 4.845, 6.146], [3.718, 6.763, 8.852], [2.614, 2.414, 13.192], [4.81, 1.04, 12.501], [8.453, 4.609, 8.992], [4.823, 1.047, 9.559], [1.906, 10.106, 6.848], [2.13, 1.106, 6.272], [5.857, 2.151, 11.98], [5.07, 1.144, 6.486], [5.334, 5.141, 7.504], [6.648, 8.632, 14.208], [4.762, 7.669, 11.343], [5.748, 2.166, 10.341], [7.756, 5.956, 9.521], [7.746, 10.481, 5.874], [3.649, 1.097, 5.688], [9.071, 6.394, 5.64], [5.176, 5.195, 10.166], [6.118, 5.874, 12.57], [9.815, 1.931, 7.373], [0.899, 1.515, 5.273], [7.474, 10.077, 14.532], [9.45, 4.824, 7.702], [9.256, 0.728, 8.312], [8.181, 7.773, 7.8], [7.981, 8.925, 5.434], [7.177, 8.381, 12.687], [4.066, 2.243, 18.415], [8.751, 1.072, 5.156], [3.388, 0.985, 13.239], [6.062, 8.056, 9.193], [1.033, 2.832, 9.8], [3.115, 9.091, 18.331], [7.516, 9.192, 23.076], [0.596, 5.222, 19.353], [9.266, 6.608, 21.977], [5.763, 1.356, 21.974], [3.769, 5.392, 16.109], [5.764, 6.605, 21.978], [2.379, 0.808, 16.855], [7.558, 5.139, 19.293], [5.361, 5.084, 14.983], [8.986, 2.57, 18.085], [5.62, 6.254, 19.86], [2.262, 10.486, 23.446], [9.151, 9.096, 19.708], [0.519, 5.199, 21.498], [2.12, 0.96, 19.729], [0.515, 9.194, 23.077], [2.264, 6.606, 21.982], [0.511, 10.448, 21.493], [7.948, 4.115, 17.309], [9.304, 3.957, 19.522], [4.012, 10.443, 21.49], [0.515, 3.942, 23.079], [7.516, 2.469, 21.687], [2.262, 2.792, 23.502], [10.698, 3.64, 15.016], [9.212, 7.788, 18.15], [2.364, 6.582, 19.819], [3.208, 3.377, 16.341], [9.266, 8.043, 23.504], [3.732, 0.715, 14.821], [5.764, 10.484, 23.447], [7.245, 10.115, 19.426], [0.516, 7.724, 21.687], [10.739, 1.452, 17.891], [2.209, 3.817, 19.602], [9.262, 10.485, 23.451], [4.091, 7.357, 18.865], [9.266, 1.356, 21.976], [4.015, 9.192, 23.075], [0.526, 0.218, 16.172], [2.264, 8.046, 23.505], [4.104, 7.357, 16.75], [7.461, 1.294, 18.163], [7.516, 10.442, 21.491], [4.014, 7.718, 21.689], [5.791, 0.968, 19.966], [7.706, 9.307, 17.533], [1.976, 5.749, 15.444], [7.114, 0.411, 16.398], [0.514, 2.476, 21.684], [4.357, 4.157, 19.664], [9.519, 6.165, 15.567], [7.515, 7.719, 21.688], [9.261, 5.234, 23.448], [10.717, 10.444, 19.4], [10.545, 9.373, 17.578], [10.796, 6.463, 17.775], [5.764, 2.792, 23.501], [4.011, 5.191, 21.495], [2.041, 2.53, 18.049], [5.493, 8.987, 19.35], [7.512, 5.193, 21.493], [4.013, 2.469, 21.687], [5.762, 5.234, 23.451], [4.013, 3.941, 23.078], [9.266, 2.793, 23.504], [2.262, 1.358, 21.973], [6.214, 3.698, 19.509], [5.765, 8.043, 23.502], [7.515, 3.94, 23.076], [2.264, 5.235, 23.458], [2.172, 7.441, 13.212], [9.298, 6.476, 19.837], [4.059, 5.29, 18.075], [4.996, 0.102, 17.105], [5.318, 10.231, 10.373], [9.953, 8.123, 12.66], [7.627, 4.403, 14.195], [8.954, 1.239, 15.946], [1.731, 9.174, 15.36], [7.654, 5.634, 15.836], [0.945, 3.414, 13.242], [0.413, 5.19, 16.119], [7.617, 6.576, 17.811], [1.113, 9.085, 13.367], [8.751, 1.033, 13.541], [9.281, 1.205, 19.866], [5.973, 2.077, 15.786], [4.323, 1.822, 16.284], [5.38, 3.493, 12.765], [0.574, 3.961, 17.619], [5.107, 8.927, 14.643], [4.097, 0.184, 19.2], [10.646, 0.339, 14.183], [3.67, 9.278, 16.079]]}, "run_times": ["melt and quench of 2 cells with the learned potential PET-MAD, 64 runs (168 atoms): 2,771 to 4,837 s each on 4 vCPUs (AMD EPYC, Intel Xeon).", "r²SCAN relaxation, 128 runs (168 atoms): 106 to 725 s each on 16 vCPUs (AMD EPYC, Intel Xeon).", "HSE06 single point, 4 runs (168 atoms): 511 to 561 s each on 16 vCPUs (AMD EPYC)."]}